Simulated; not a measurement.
{"what": "The passage of one Ga atom through graphene with a divacancy whose 4 rim atoms are replaced by O.", "series": ["Metals through graphene with a divacancy whose 4 rim atoms are replaced by O (the metal changes)", "Ga through openings in graphene (the opening changes)"], "method": "Plane-wave PAW DFT in our DFT code, with a smooth cutoff about 540 eV, Gaussian smearing of 0.05 eV, a dipole correction and a search for lower electronic states at each minimum and top. Structures, and every value that names no other method, are from r²SCAN+rVV10 on a shifted 2×2 k-mesh, at its own lattice constant. The values of HSE06+rVV10, rev-vdW-DF2, RPBE are single points at those structures, and not their own minima or saddles. HSE06's rVV10 has our DFT code's own fitted damping. RPBE has no dispersion. Each value under energies includes the change that r²SCAN+rVV10 gave on a shifted 4×4 k-mesh. The periodic cell is neutral, with one guest, and the sheet free-standing, with no substrate, metal film or field. Energies are static, with no zero-point or thermal terms, and with collinear spin and no spin–orbit coupling.", "search": "The learned potential PET-MAD-S 1.6 proposed the structures: it dropped the atom on up to ten spots of each face (or of one, where they're alike) and put it at 16 random places in the sheet, all within 2.5 Å of the defect's middle, and relaxed 14 ways through, of which 2 had their minima relaxed in DFT. The minima and tops given here were then relaxed in r²SCAN+rVV10, with every atom free and the cell fixed, the tops by a climbing elastic band. The atom was also dropped into the widest channel in r²SCAN+rVV10 itself. The path is the lowest over all those hops, which may be joined through copies by symmetry. Hops that looked far lower than the highest weren't climbed. No path was tried on which the atom stays behind in place of one of the sheet's, so a lower route may exist. The hops include a band down the opening's middle, which r²SCAN+rVV10 climbed with no proposal.", "lab_check": "The barriers are unchecked, as we found no measured one for a metal's passage through a known opening. Against related measurements, mostly on supported sheets or bulk crystals, r²SCAN+rVV10 missed two of our marks. Taking a top under the free atom's energy plus 0.3 eV as passable, it gave 4 of 5 reported outcomes (3 of them inferred with DFT's help), but not the only one that was blocked, Au at bilayer silica. For K on graphene it gave a binding 46% (0.46 eV) stronger, and a height just over 7% lower, than those on graphite, against marks of 25% and 7%. It met our marks on 6 bond lengths in graphene's holes (1.2% off on average; 4 are EXAFS fits of N-doped carbon powders) and on adatoms' sites and magnetism (5 of 6 right, but not Co's site).", "known_errors": "The search can miss a lower path or minimum. A second one, with other random starts and twice the effort, moved 5 of 58 random cases' barriers by over 0.1 eV: one down by 0.4 eV (53%), and four up by 8 to 14%. Another learned potential led DFT to a barrier over 0.1 eV lower in 2 of 27 (by 4 to 5%), and to such a deeper minimum in 1 of 28 (by 7% of its binding). Cells about twice as large moved 10 barriers by 0.05 eV on average (1.5% of their mean, but 45% of the smallest), and their binding energies by up to 7%, though the cases that depend most on the k-mesh weren't among them. In 4 cases VASP, on the same structures, differed by up to 0.02 eV in the barrier (at most 8%) and up to 0.13 eV in the binding energy (29% of that one).", "definitions": "A minimum counts if the guest has pulled none of the sheet's atoms from its place and lies within 3.3 Å of the defect's axis, or else only where no other was found. A landing is the lowest such one that an atom dropped from that side relaxed into, which can lie within the sheet, or at which the proposed paths stopped at over 0.5 Å from the middle on that side, if the way from there has the same top. A barrier is the path's top over that landing, so it leaves out the energy to get away again afterwards. The binding energy is the free atom's and the empty sheet's, less that of the deepest minimum that counts, which needn't lie on the path. A height is over the sheet's middle plane, as that lies about the atom. The solid metal is α-Ga.", "empty_sheet": {"cell": "C66O4", "unstrained_lattice_constant_A": 2.455, "faces_are_alike": true, "widest_straight_channel_radius_to_the_nuclei_A": 1.9, "buckling_A": 0.01, "cell_moment_muB": {"r²SCAN+rVV10": 0.0, "HSE06+rVV10": 0.0, "rev-vdW-DF2": 0.0, "RPBE": 0.0}, "work_function_of_the_upper_face_eV": 3.96, "about": "This is the lowest form that was found from starts near the plain cut. One whose atoms have hopped to other sites could be lower.", "largest_move_as_the_opening_relaxed_A": 0.1}, "free_atom_moment_muB": {"r²SCAN+rVV10": 1.0, "HSE06+rVV10": 1.0, "rev-vdW-DF2": 1.0, "RPBE": 1.0}, "energies": {"barrier_from_above_eV": {"r²SCAN+rVV10": 1.64, "HSE06+rVV10": 1.81, "rev-vdW-DF2": 1.93, "RPBE": 1.77}, "binding_energy_eV": {"r²SCAN+rVV10": 1.26, "HSE06+rVV10": 1.21, "rev-vdW-DF2": 1.2, "RPBE": 0.45}, "top_over_the_free_atom_eV": {"r²SCAN+rVV10": 0.38, "HSE06+rVV10": 0.61, "rev-vdW-DF2": 0.73, "RPBE": 1.31}, "deepest_minimum_over_the_solid_metal_eV": {"r²SCAN+rVV10": 1.78}, "top_over_the_solid_metal_eV": {"r²SCAN+rVV10": 3.42}, "deepest_minimum_over_an_adatom_on_the_perfect_sheet_eV": {"r²SCAN+rVV10": -0.27, "HSE06+rVV10": -0.21, "rev-vdW-DF2": -0.18, "RPBE": 0.03}, "top_over_an_adatom_on_the_perfect_sheet_eV": {"r²SCAN+rVV10": 1.37, "HSE06+rVV10": 1.61, "rev-vdW-DF2": 1.75, "RPBE": 1.79}}, "agreement": {"barrier_from_above": "The 4 functionals span 0.29 eV (18% of r²SCAN+rVV10's value), and agree on the sign.", "binding_energy": "The 4 functionals span 0.81 eV (64% of r²SCAN+rVV10's value), and agree on the sign.", "top_over_the_free_atom": "The 4 functionals span 0.93 eV (245% of r²SCAN+rVV10's value), and agree on the sign."}, "rates": {"about": "log₁₀ of the passages a second of an atom at the upper landing, by Arrhenius's law with an assumed, and not calculated, attempt frequency of 10¹³ per second. It leaves out getting away on the far side, and the atom's leaving by easier ways.", "at_100_C": {"r²SCAN+rVV10": -9.1, "HSE06+rVV10": -11.4, "rev-vdW-DF2": -13.1, "RPBE": -10.9, "spread_in_decades": 3.9}, "at_400_C": {"r²SCAN+rVV10": 0.7, "HSE06+rVV10": -0.6, "rev-vdW-DF2": -1.4, "RPBE": -0.3, "spread_in_decades": 2.2}}, "landing_from_above": {"height_A": 1.5, "nearest_neighbours_A": {"O": [2.39, 2.39, 2.39, 2.39]}, "guest_hirshfeld_moment_muB": 0.0, "guest_bader_charge_e": 0.83, "largest_move_of_a_sheet_atom_A": 0.07, "cell_moment_muB": {"r²SCAN+rVV10": 0.0, "HSE06+rVV10": 0.0, "rev-vdW-DF2": 0.0, "RPBE": 0.0}, "about_the_moments": "On the finer k-mesh r²SCAN+rVV10 gives the cell 0.44 μB, so these moments, and the splitting of any levels, come partly from the coarser one.", "work_function_of_the_upper_face_eV": 3.5}, "top_of_the_path": {"height_A": 0.13, "nearest_neighbours_A": {"O": [1.91], "C": [1.95]}, "guest_hirshfeld_moment_muB": 0.52, "guest_bader_charge_e": 1.18, "sheet_bonds_opened": ["C–O from 1.38 to 2.70 Å"], "largest_move_of_a_sheet_atom_A": 1.55, "cell_moment_muB": {"r²SCAN+rVV10": 1.0, "HSE06+rVV10": 1.0, "rev-vdW-DF2": 1.0, "RPBE": 1.0}, "work_function_of_the_upper_face_eV": 4.11, "energy_of_bending_the_sheet_alone_eV": 3.56}, "path": {"about": "From above to below, in r²SCAN+rVV10, without the finer mesh. Energies count from the landing from above, and the images' include the smearing's entropy.", "steps": [{"minimum_eV": 0.0, "height_A": 1.5, "nearest_neighbours_A": {"O": [2.39, 2.39, 2.39, 2.39]}}, {"hop": "climbed", "top_eV": 1.55, "images_height_A": [1.5, 1.69, 1.68, 2.02, 1.24, 0.13, -0.66, -1.28, -1.42], "images_eV": [0.0, 0.41, 0.89, 0.69, 1.14, 1.55, 0.98, 0.6, 0.53], "images_cell_moment_muB": [0.0, 0.0, 0.0, 0.0, 0.9, 1.0, 1.0, 0.0, 0.0], "its_dips_relaxed": [{"minimum_eV": 0.68, "height_A": 2.09, "nearest_neighbours_A": {"C": [2.06]}}]}, {"minimum_eV": 0.53, "height_A": -1.42, "nearest_neighbours_A": {"O": [1.96], "C": [2.12]}}, {"hop": "climbed", "top_eV": 1.34, "images_height_A": [-1.42, -1.81, -1.71, -1.54, -1.59, -1.89, -1.99, -1.74, -1.5], "images_eV": [0.53, 1.12, 1.34, 0.01, 0.06, 0.37, 0.36, 0.22, 0.0], "images_cell_moment_muB": [0.0, 1.0, 1.0, 0.0, 0.0, 1.0, 1.0, 0.0, 0.0], "its_dips_relaxed": [{"minimum_eV": 0.0, "height_A": -1.51, "nearest_neighbours_A": {"O": [2.38, 2.39, 2.4, 2.4]}}]}, {"minimum_eV": 0.0, "height_A": -1.5, "nearest_neighbours_A": {"O": [2.39, 2.39, 2.39, 2.39]}}], "higher_paths_tops_eV": [1.65, 3.15]}, "structures": {"about": "Cartesian positions in Å, from r²SCAN+rVV10, of the guest and of 24 of the sheet's atoms about its way.", "cell": [[14.728, 0.0, 0.0], [-7.364, 12.755, 0.0], [0.0, 0.0, 14.0]], "empty": ["C -1.78 2.49 0.00", "O -0.58 1.81 0.00", "C -1.82 3.88 0.00", "C 1.82 -3.88 0.00", "O 0.58 -1.81 0.00", "C 1.78 -2.49 0.00", "O 1.86 0.41 0.00", "C 3.04 -0.30 0.00", "C 0.63 2.48 0.00", "C 1.84 1.78 0.00", "C 0.63 3.90 0.00", "C 2.98 -1.72 0.00", "C 3.06 2.49 0.00", "C -4.27 -0.37 0.00", "C -3.07 -3.91 0.00", "C -4.30 -1.79 0.00", "C -3.06 -2.49 0.00", "C -3.04 0.30 0.00", "O -1.86 -0.41 0.00", "C -4.24 2.45 0.00", "C -2.98 1.72 0.00", "C -0.63 -3.90 0.00", "C -1.84 -1.78 0.00", "C -0.63 -2.48 0.00"], "landing_from_above": ["Ga 0.00 0.00 1.53", "C -1.79 2.49 0.03", "O -0.55 1.80 0.06", "C -1.81 3.89 0.02", "C 1.81 -3.89 0.02", "O 0.55 -1.80 0.06", "C 1.79 -2.49 0.04", "O 1.84 0.43 0.07", "C 3.06 -0.31 0.05", "C 0.65 2.51 0.00", "C 1.85 1.82 0.00", "C 0.63 3.92 -0.01", "C 2.98 -1.72 0.04", "C 3.08 2.51 -0.01", "C -4.27 -0.37 0.01", "C -3.08 -3.91 -0.04", "C -4.31 -1.79 -0.01", "C -3.08 -2.51 -0.03", "C -3.06 0.31 0.03", "O -1.84 -0.43 0.05", "C -4.24 2.45 0.01", "C -2.98 1.72 0.03", "C -0.63 -3.92 -0.02", "C -1.85 -1.82 -0.01", "C -0.65 -2.51 -0.01"], "top_of_the_path": ["Ga -0.90 -0.22 -0.09", "C -1.85 2.56 -0.47", "O -0.61 1.89 -0.58", "C -1.83 3.93 -0.28", "C 1.85 -3.93 0.31", "O 0.62 -1.94 0.68", "C 1.82 -2.54 0.38", "O 1.85 0.39 -0.11", "C 3.04 -0.32 0.05", "C 0.63 2.51 -0.29", "C 1.82 1.78 -0.15", "C 0.63 3.92 -0.20", "C 2.99 -1.74 0.19", "C 3.05 2.48 -0.06", "C -4.27 -0.34 -0.28", "C -3.05 -3.91 0.26", "C -4.23 -1.76 -0.03", "C -3.01 -2.48 0.25", "C -3.15 0.41 -0.77", "O -2.19 -0.14 -1.49", "C -4.29 2.50 -0.22", "C -3.06 1.81 -0.48", "C -0.59 -4.01 0.44", "C -1.74 -1.87 0.52", "C -0.60 -2.63 0.59"]}, "run_times": ["relaxation with r²SCAN+rVV10 in our DFT code (2 atoms): 4 s on 8 vCPUs (AMD EPYC).", "starting structures, relaxed by the learned potential PET-MAD-S 1.6 (70 atoms): 58 s on 4 vCPUs (AMD EPYC).", "r²SCAN+rVV10 relaxations in our DFT code, with searches for lower electronic states, 13 runs (70 to 71 atoms): 95 to 599 s each on 16 vCPUs (AMD EPYC, Intel Xeon).", "a search for resting places and paths, by the learned potential PET-MAD-S 1.6 (71 atoms): 501 s on 8 vCPUs (AMD EPYC).", "r²SCAN+rVV10 climbing elastic band in our DFT code, with a search for lower electronic states at its top, 9 runs (71 atoms): 378 to 4,620 s each on 16 vCPUs (AMD EPYC, Intel Xeon).", "single points in our DFT code, with searches for lower electronic states, by r²SCAN+rVV10, rev-vdW-DF2, RPBE, 4 runs (1 to 71 atoms): 270 to 456 s each on 16 vCPUs (AMD EPYC).", "HSE06+rVV10 single point in our DFT code, started from r²SCAN+rVV10's, with searches for lower electronic states, 2 runs (71 atoms): 35 s each on one H100.", "single points in our DFT code, with searches for lower electronic states, by r²SCAN+rVV10 (70 atoms): 792 s on 16 vCPUs (Intel Xeon).", "HSE06+rVV10 single point in our DFT code, started from r²SCAN+rVV10's, with searches for lower electronic states, 2 runs (1 to 70 atoms): 23 to 37 s each on one H200.", "r²SCAN+rVV10 relaxation of the solid metal in our DFT code (4 atoms): 34 s on 8 vCPUs (AMD EPYC)."]}